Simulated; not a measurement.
{"formula": "Ca3Fe2Si3O12", "space_group": "Ia-3d", "property": "the elastic constants, and the bulk, shear and Young's moduli, in HSE06", "method": {"name": "small strains in HSE06, starting from the crystal as relaxed in HSE06", "program": "dft", "run_in": "HSE06", "as_run": ["The DFT code strained the relaxed crystal in HSE06. Its stresses aren't corrected for its coarse k-mesh, since r²SCAN may not hold this insulator's state."], "in_general": "The crystal is relaxed in HSE06, with D3 dispersion if its ground state is in HSE06+D3 or has layers, chains or molecules, and strained slightly along each independent direction, in its magnetic order. Each cell's atoms are relaxed on a coarse k-mesh, and r²SCAN's change of stress on a fine one corrects for that, except in magnetic, correlated or nearly gapless insulators. The moduli are Hill's means at 0 K. The DFT code relaxes the crystal and each strained cell's atoms, and gives the stresses. Our own scripts combine them and fit the constants."}, "notes": ["The DFT code strained the relaxed crystal in HSE06. Its stresses aren't corrected for its coarse k-mesh, since r²SCAN may not hold this insulator's state."], "values": {"bulk_modulus_in_HSE06_in_GPa": 153, "shear_modulus_in_HSE06_in_GPa": 87, "Young's_modulus_in_HSE06_in_GPa": 220}, "structure": {"cell": {"a": 12.069}, "sites": [["Ca", "24c", 0.125, 0, 0.25], ["Fe", "16a", 0, 0, 0], ["Si", "24d", 0.375, 0, 0.25], ["O", "96h", 0.0393, 0.0481, 0.6556]], "relaxed_in": "HSE06", "starting_structure": "a measured one from the Crystallography Open Database"}, "notes_on_the_results": {"notes": ["Elastic constants in GPa (atoms relaxed under strains of about 1%, averaged over magnetic domains): C₁₁ = 281, C₁₂ = 88.9, C₄₄ = 82.2.", "A polycrystal, by Hill's mean: bulk modulus 153 GPa, shear modulus 87.4 GPa, Young's modulus 220 GPa, Poisson's ratio 0.26."]}, "run_times": {"this_calculation": ["HSE06 relaxation in a fixed cell for the elastic constants, 5 runs (80 atoms, 4 k-points, spin-polarised): from 60 s (3 steps) to 4.1 min (5 steps) on 32 vCPUs (AMD EPYC), summing to 9.9 min."]}}